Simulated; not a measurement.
{"formula": "CrNi5", "space_group": "P-62m", "property": "electric field gradients and quadrupole couplings", "method": {"name": "r²SCAN", "program": "our DFT code", "known_error": "In our tests on 74 crystals, none a known magnet or with a U, 83 quadrupole couplings lay typically 10% from the measured ones, but small ones can be far off, and in four salts with nearly degenerate d orbitals Fe's Mössbauer splittings were mostly 1.6 to 3 times too large."}, "notes": ["The gradients are for atoms at rest. Vzz is the tensor's principal value of largest size. A coupling is the size of eQVzz/h, for the isotope's tabulated quadrupole moment Q (Stone, IAEA, INDC(NDS)-0833, 2021). A site's number counts its element's sites in the structure's order.", "The gradients are those of the magnetic state, whose order, uneven filling of the orbitals or slight distortion can give a site a gradient or an asymmetry that the structure's symmetry forbids. Where it makes a site's atoms differ, the largest is given. An NQR line leaves out the hyperfine field of that order, which would split it.", "The remaining notes are on the crystal's structure and ground state.", "r²SCAN puts the magnetic metals Cr, Fe and Co too low in energy beside many of their compounds, so one that has been made can seem unstable, most of all where that element is among its competing phases.", "r²SCAN can give a metal moments that are too large, or that the real one lacks, and can choose the wrong order."], "caution": "Some of these results are doubtful; see the notes after them.", "values": {"sites": {"Cr": {"Vzz_1e21_V_per_m2": -2.52, "asymmetry": 0.0, "Vzz_axis": "along c", "isotope": "53Cr", "quadrupole_coupling_size_MHz": 9.15, "highest_NQR_line_MHz": 4.58}, "Ni1": {"Vzz_1e21_V_per_m2": -1.01, "asymmetry": 0.0, "isotope": "61Ni", "quadrupole_coupling_size_MHz": 3.96, "highest_NQR_line_MHz": 1.98}, "Ni2": {"Vzz_1e21_V_per_m2": 1.79, "asymmetry": 0.37, "isotope": "61Ni", "quadrupole_coupling_size_MHz": 7.01, "highest_NQR_line_MHz": 3.58}}}, "structure": {"cell": {"a": 4.306, "c": 4.073}, "sites": [["Cr", "1a", 0, 0, 0], ["Ni", "2c", "1/3", "2/3", 0], ["Ni", "3g", 0.3444, 0, 0.5]], "relaxed_in": "r²SCAN", "starting_structure": "a calculated one from the Alexandria database"}, "ground_state": {"method": "r²SCAN", "program": "our DFT code", "energy_above_hull_meV_per_atom": 63, "magnetic_order": "ferromagnetic"}, "notes_on_the_results": {"notes": ["By Löwdin's projections, Cr's d orbitals hold 5.20 electrons, and dxy + dx²−y² − (dxz + dyz)/2 − dz² is −0.13, with z along the axis of Vzz. These counts move charge from anions to cations, so they compare only between sites with like neighbours, and to about 0.03 electron. A positive imbalance makes Vzz more positive, but uneven p orbitals, which aren't counted, often outweigh it.", "The gradient at Ni1 and Ni2 is less sure than the known error says. In our repeats of gradients over 0.3 × 10²¹ V/m² that passed our other checks, our DFT code's and VASP's sizes differed by over a quarter at 17 of 48 sites of Ni and 12 of 44 of Ir, against 4% of all others.", "At Ni1 and Ni2, a coarser mesh of k-points may change the gradient by up to a quarter, or by 0.04 × 10²¹ V/m² where it is small.", "The remaining notes are on the crystal's structure and ground state.", "Another structure of this formula, one from Alexandria in space group Cmmm, lies 34 meV per atom below the crystal."]}, "run_times": {"this_property": ["Our DFT code, r²SCAN single point with electric field gradients (6 atoms, 7,220 k-points, spin-polarised): 68 s on 16 vCPUs (AMD EPYC).", "Our DFT code, r²SCAN single point with electric field gradients (6 atoms, 3,600 k-points, spin-polarised): 2.8 min on 4 vCPUs (AMD EPYC).", "Our DFT code, r²SCAN single point (6 atoms, 12×12×12 k-mesh, spin-polarised): 1.7 min on 4 vCPUs (AMD EPYC).", "Together these used 36 vCPU-minutes."]}}